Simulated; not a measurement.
{"formula": "Au5Zn2In", "space_group": "Cmmm", "property": "electric field gradients and quadrupole couplings", "method": {"name": "r²SCAN", "program": "dft", "known_error": "These runs use's own PAW data, which differ from the ground state's."}, "notes": ["The gradients are for atoms at rest. Vzz is the tensor's principal value of largest size. A coupling is the size of eQVzz/h, for the isotope's tabulated quadrupole moment Q (Stone, IAEA, INDC(NDS)-0833, 2021). A site's number counts its element's sites in the structure's order.", "Spin–orbit coupling is left out, which can move the gradients at and beside Au and In. In our tests it moved some heavy elements' by next to nothing, and Bi's in Bi₂Se₃ by over half."], "caution": "Some of these results are doubtful; see the notes after them.", "structure": {"cell": {"a": 7.362, "b": 8.545, "c": 8.754}, "sites": [["Au", "4g", 0.3, 0, 0], ["Au", "4h", 0.303, 0, 0.5], ["Au", "4k", 0, 0, 0.2266], ["Au", "8m", 0.25, 0.25, 0.2349], ["Zn", "4i", 0, 0.2201, 0], ["Zn", "4l", 0, 0.5, 0.2462], ["In", "4j", 0, 0.207, 0.5]], "relaxed_in": "r²SCAN", "starting_structure": "a calculated one from the Alexandria database"}, "values": {"sites": {"Au1": {"Vzz_1e21_V_per_m2": 3.86, "asymmetry": 0.16, "Vzz_axis": "along b", "isotope": "197Au", "quadrupole_coupling_size_MHz": 51.1, "highest_NQR_line_MHz": 25.7}, "Au2": {"Vzz_1e21_V_per_m2": -5.49, "asymmetry": 0.09, "Vzz_axis": "along a (towards a neighbouring Au)", "isotope": "197Au", "quadrupole_coupling_size_MHz": 72.7, "highest_NQR_line_MHz": 36.4}, "Au3": {"Vzz_1e21_V_per_m2": 13.5, "asymmetry": 0.64, "Vzz_axis": "along c", "isotope": "197Au", "quadrupole_coupling_size_MHz": 179, "highest_NQR_line_MHz": 95.3}, "Au4": {"Vzz_1e21_V_per_m2": -14.7, "asymmetry": 0.5, "Vzz_axis": "towards a neighbouring Au", "isotope": "197Au", "quadrupole_coupling_size_MHz": 194, "highest_NQR_line_MHz": 101}, "Zn1": {"Vzz_1e21_V_per_m2": -1.43, "asymmetry": 0.08, "isotope": "67Zn", "quadrupole_coupling_size_MHz": 4.23, "highest_NQR_line_MHz": 1.27}, "Zn2": {"Vzz_1e21_V_per_m2": 3.9, "asymmetry": 0.97, "isotope": "67Zn", "quadrupole_coupling_size_MHz": 11.5, "highest_NQR_line_MHz": 3.06}, "In": {"Vzz_1e21_V_per_m2": null}}}, "ground_state": {"method": "r²SCAN", "program": "dft", "energy_above_hull_meV_per_atom": 34, "magnetic_order": "none"}, "notes_on_the_results": {"notes": ["In 10²¹ V/m², Vzz comes out as −0.53 (asymmetry 0.85) at In. That isn't given as a value, since it changes much with the k-points.", "At Au1, a coarser mesh of k-points changes the gradient by 5%.", "At Au2, a coarser mesh of k-points changes the gradient by 11%.", "By Löwdin's projections in the DFT code, Au2's d orbitals hold 9.71 electrons, and dxy + dx²−y² − (dxz + dyz)/2 − dz² is +0.04, with z along the axis of Vzz; Au3's d orbitals hold 9.75 electrons, and dxy + dx²−y² − (dxz + dyz)/2 − dz² is −0.01, with z along the axis of Vzz; Au4's d orbitals hold 9.76 electrons, and dxy + dx²−y² − (dxz + dyz)/2 − dz² is +0.01, with z along the axis of Vzz. These counts move charge from anions to cations, so they compare only between sites with like neighbours, and to about 0.03 electron. A positive imbalance makes Vzz more positive, but uneven p orbitals, which aren't counted, often outweigh it.", "The gradient at Au1, Au2, Au3 and Au4 is less sure than the known error says. Those of linear gold(I) were 11 to 38% too small, and those of square-planar gold(III) up to 1.9 mm/s off, most of all where the measured one is near zero.", "At Zn1 and Zn2, a coarser mesh of k-points may change the gradient by up to a quarter, or by 0.04 × 10²¹ V/m² where it is small.", "Where the asymmetry is near 1, Vzz's sign and axis say little."]}, "run_times": {"this_property": ["r²SCAN single point with electric field gradients (16 atoms, 720 k-points): 3.2 min on 4 vCPUs (Intel Xeon).", "r²SCAN single point with electric field gradients on a coarser k-mesh as a check (16 atoms, 360 k-points): 48 s on 4 vCPUs (Intel Xeon).", "r²SCAN single point (16 atoms, 360 k-points): 33 s on 16 vCPUs (Intel Xeon).", "Together these used 25 vCPU-minutes."]}}